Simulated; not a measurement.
{"formula": "AgGaSe2", "space_group": "P-4m2", "property": "phonon spectrum", "method": {"name": "harmonic phonons by finite displacements in r²SCAN+rVV10", "program": "The DFT code for the forces and phonopy 4.13 for the interpolation, with our own scripts for the force constants and sums", "known_error": "In our tests of r²SCAN on insulators without moments, the highest optical frequency at Γ, without any longitudinal shift, was typically 1.3% from the measured one (91 crystals) and the entropy at 298 K 1.2% (62), with nine in ten within about 6 and 4%, but one soft polar mode was 30% too low."}, "notes": ["The force constants are from frozen waves at 7 distinct wavevectors, on a superlattice that is at least 11 Å across.", "The LO–TO splitting is from Born charges and ε∞ found by perturbation theory with r²SCAN.", "The optical frequencies at Γ are without the shift of the longitudinal modes.", "The sums over the modes are given whether or not the crystal survives to each temperature, and leave out anharmonicity and thermal expansion.", "An instability between the calculated wavevectors could be missed, as could a weak one to a uniform strain.", "The Debye temperature is that of a Debye spectrum with the same mean frequency, and can lie far from the usual one, which rests on the sound waves.", "The dispersion's lines are in the reciprocal axes of the conventional cell, and run from Γ up to the wave that doubles the primitive cell. A point with * is interpolated, which is least sure for the lowest branches, and can make a real mode imaginary. At ζ = 0 the longitudinal modes have their shift for that direction.", "The remaining notes are on the crystal's structure and ground state.", "r²SCAN+rVV10 puts Cu's and Ag's filled d levels too high, so such a compound's gap is typically 0.6 to 1.1 eV too narrow, and can close."], "values": {"has_imaginary_modes": false, "highest_frequency_cm-1": 285, "optical_frequencies_at_gamma_cm-1": [35, 35, 140, 145, 145, 197, 223, 223, 271], "highest_longitudinal_frequency_at_gamma_cm-1": 285, "frequencies_at_zone_boundary_cm-1": {"R": [21, 35, 43, 45, 109, 143, 152, 184, 200, 222, 238, 247], "M": [24, 42, 42, 77, 149, 149, 174, 187, 195, 228, 231, 231], "Z": [25, 25, 49, 49, 95, 99, 145, 145, 202, 222, 222, 285], "X": [27, 48, 49, 65, 116, 130, 143, 191, 191, 221, 234, 254], "A": [46, 54, 54, 82, 147, 147, 154, 191, 199, 228, 228, 232]}, "dispersion_cm-1": {"(ζ, 0, 0)": {"ζ = 0": [0, 0, 0, 35, 35, 140, 145, 150, 197, 223, 252, 271], "ζ = 1/8*": [15, 21, 32, 39, 56, 133, 145, 160, 196, 223, 252, 265], "ζ = 1/4*": [23, 37, 46, 49, 91, 126, 145, 174, 193, 223, 251, 254], "ζ = 3/8*": [26, 45, 49, 62, 112, 126, 144, 184, 193, 222, 241, 253], "ζ = 1/2": [27, 48, 49, 65, 116, 130, 143, 191, 191, 221, 234, 254]}, "(ζ, ζ, 0)": {"ζ = 0": [0, 0, 0, 35, 35, 140, 145, 150, 197, 223, 252, 271], "ζ = 1/8*": [20, 26, 37, 58, 62, 128, 154, 160, 194, 225, 252, 259], "ζ = 1/4*": [24, 45, 46, 89, 105, 126, 163, 175, 188, 226, 239, 248], "ζ = 3/8*": [22, 44, 49, 82, 139, 141, 172, 184, 187, 226, 232, 239], "ζ = 1/2": [24, 42, 42, 77, 149, 149, 174, 187, 195, 228, 231, 231]}, "(0, 0, ζ)": {"ζ = 0": [0, 0, 0, 35, 35, 144, 145, 145, 197, 223, 223, 285], "ζ = 1/8*": [11, 11, 26, 37, 37, 141, 145, 145, 198, 223, 223, 285], "ζ = 1/4*": [19, 19, 42, 42, 52, 131, 145, 145, 200, 223, 223, 285], "ζ = 3/8*": [23, 23, 47, 47, 75, 116, 145, 145, 202, 222, 222, 285], "ζ = 1/2": [25, 25, 49, 49, 95, 99, 145, 145, 202, 222, 222, 285]}}, "density_of_states": {"bin_width_cm-1": 20, "percent_of_modes": [0, 12, 14, 4, 4, 5, 7, 11, 4, 13, 0, 16, 8, 1, 0]}, "mean_frequency_cm-1": 139, "mean_frequency_by_element_cm-1": {"Ag": 75, "Ga": 170, "Se": 154}, "debye_temperature_of_the_mean_frequency_K": 266, "widest_gap_cm-1": 19, "branch_groups": [{"branches": 9, "range_cm-1": [0, 202], "kinetic_energy_percent": {"Se": 51, "Ag": 33, "Ga": 15}}, {"branches": 3, "range_cm-1": [221, 285], "kinetic_energy_percent": {"Ga": 54, "Se": 46}}], "zero_point_energy_meV_per_atom": 25.8, "vibrational_free_energy_meV_per_atom": {"50 K": 24, "100 K": 17, "200 K": -9, "298 K": -47, "600 K": -205, "1000 K": -475}, "vibrational_entropy_J_per_K_mol_atoms": {"50 K": 8.2, "100 K": 17.8, "200 K": 31.9, "298 K": 41.2, "600 K": 58.2, "1000 K": 70.9}, "isochoric_heat_capacity_J_per_K_mol_atoms": {"50 K": 10.2, "100 K": 17.6, "200 K": 22.5, "298 K": 23.8, "600 K": 24.6, "1000 K": 24.8}, "isochoric_specific_heat_at_298_K_J_per_g_K": 0.284, "mean_on_site_force_constant_N_per_m": {"Ag": 54, "Ga": 145, "Se": 132}, "rms_displacement_along_one_axis_at_298_K_Å": {"Ag": 0.202, "Ga": 0.118, "Se": 0.131}, "rms_displacement_along_one_axis_at_0_K_Å": {"Ag": 0.058, "Ga": 0.046, "Se": 0.046}, "rms_displacement_by_axis_at_298_K_Å": {"Ag": {"c": 0.163, "perpendicular to c": 0.219}, "Ga": {"c": 0.126, "perpendicular to c": 0.114}, "Se": {"c": 0.122, "perpendicular to c": 0.136}}}, "measured": ["Measured on AgGaSe2 (chalcopyrite, I-42d): Debye temperature 156 K.", "Measured on AgGaSe2 (I-42d): highest zone-centre phonon 252.1 cm⁻¹ (polarised infrared spectroscopy).", "Measured on AgGaSe2 (I-42d): highest zone-centre phonon 252 cm⁻¹ (by infrared spectroscopy).", "Measured on AgGaSe2 (I-42d): highest zone-centre phonon 254.8 cm⁻¹ (Raman scattering).", "Measured on AgGaSe2 (I-42d): standard entropy 159.6 J/(mol K) (298 K, EMF).", "Measured on AgGaSe2 (I-42d): standard entropy 39.9 J/(K·mol of atoms) (298 K, EMF)."], "structure": {"cell": {"a": 3.929, "c": 6.329}, "sites": [["Ag", "1a", 0, 0, 0], ["Ga", "1c", 0.5, 0.5, 0.5], ["Se", "2g", 0, 0.5, 0.2747]], "relaxed_in": "r²SCAN+rVV10", "starting_structure": "a calculated one from the Materials Project"}, "ground_state": {"method": "r²SCAN+rVV10", "program": "dft", "energy_above_hull_meV_per_atom": 35, "magnetic_order": "none"}, "notes_on_the_results": {"notes": ["The zone's boundary is listed only where a wave doubles the cell. The softest mode there has 73% of its kinetic energy on Ag and 27% on Se, and moves the atoms mostly perpendicular to c. Ag moves furthest.", "The remaining notes are on the crystal's structure and ground state.", "The crystal lies 35 meV per atom above another structure of this formula, a measured one (COD 1509351) in space group I-42d."]}, "run_times": {"this_property": ["r²SCAN+rVV10 single point, 7 runs (4 atoms, 512 k-points): 13 to 26 s each on 4 vCPUs (AMD EPYC), summing to 2.7 min.", "r²SCAN+rVV10 single point, 21 runs: from 10 s (8 atoms, 256 k-points) to 44 s (16 atoms, 128 k-points) on 16 vCPUs, summing to 7.0 min.", "r²SCAN DFPT permittivity and Born charges with their ground state (4 atoms, 384 k-points, further k-points of its own for the field's response): 55 s on 4 vCPUs (AMD EPYC).", "phonopy, phonon spectrum and thermal properties from given force constants (4 atoms): 2 s on 4 vCPUs (AMD EPYC).", "phonopy, phonon density of states from given force constants (4 atoms): 2 s on 4 vCPUs (AMD EPYC).", "phonopy, phonon dispersion from given force constants (4 atoms): 2 s on 4 vCPUs (AMD EPYC).", "Together these used 2.1 vCPU-hours."]}}